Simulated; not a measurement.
{"formula": "Ca2Au3As", "space_group": "Fmmm", "property": "plasma frequency and Fermi velocity", "method": {"name": "r²SCAN", "program": "The DFT code and BoltzTraP2 26.3.1", "known_error": "In our tests on 28 metals, its plasma frequencies missed the measured ones by 13% in the median and were mostly too high, most of all in the magnets Fe and FeSn, at 1.7 and 2.6 times the measured."}, "notes": ["BoltzTraP2 interpolated the bands from 129 irreducible k-points. The sums over the Fermi surface are at 300 K, without spin–orbit coupling. The plasma frequency is Drude's, unscreened. All electrons are taken to have one mean free path λ, which isn't calculated. Correlations that make electrons heavier are left out."], "structure": {"cell": {"a": 7.517, "b": 9.129, "c": 15.791}, "sites": [["Ca", "8f", 0.25, 0.25, 0.25], ["Ca", "8g", 0.2371, 0, 0], ["Au", "8i", 0, 0, 0.1722], ["Au", "16m", 0, 0.2436, 0.4143], ["As", "8i", 0, 0, 0.3357]], "relaxed_in": "r²SCAN", "starting_structure": "a calculated one from the Alexandria database"}, "values": {"plasma_frequency_eV": 3.46, "rms_fermi_velocity_1e5_m_per_s": 5.68, "resistivity_times_mean_free_path_1e-16_ohm_m2": 26.9, "lowest_plasma_frequency_eV": 1.28, "highest_plasma_frequency_eV": 4.26, "resistivity_times_mean_free_path_along_best_axis_1e-16_ohm_m2": 17.2, "resistivity_times_mean_free_path_along_worst_axis_1e-16_ohm_m2": 141}, "ground_state": {"method": "r²SCAN", "program": "dft", "energy_above_hull_meV_per_atom": 36, "magnetic_order": "none"}, "notes_on_the_results": {"notes": ["The plasma frequency is 4.26 eV along c, 4.01 along b and 1.28 along a, with a root mean square of 3.46. On their own k-mesh, these sums have 0.32 states per eV and atom at the Fermi level.", "The resistivity times λ is 17.2 × 10⁻¹⁶ Ω m² along c, 21.6 along b and 141 along a, with a harmonic mean of 26.9."]}, "run_times": {"this_property": ["r²SCAN single point with band energies, 3 runs (12 atoms, 189 k-points): from 10 s (bands at 56 k-points) to 32 s (bands at 320 k-points) on 16 vCPUs (AMD EPYC), summing to 65 s.", "BoltzTraP2, band interpolation and Boltzmann transport, 2 runs (12 atoms, 4 bands): 5 s (56 irreducible k-points) and 6 s (129 irreducible k-points) on 4 vCPUs (AMD EPYC).", "Together these used 18 vCPU-minutes."]}}